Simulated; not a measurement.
{"formula": "Ti6Mo2Zn", "space_group": "C2/m", "property": "magnetic ordering temperature, exchange couplings and magnons", "method": {"name": "r²SCAN linear response, with a classical Monte Carlo", "program": "The DFT code and UppASD 6.0.2"}, "notes": ["The spins are turned slightly, with all the electrons free to relax, and the energy is mapped on E = −Σ J e·e over pairs of unit vectors, so a positive J favours parallel spins.", "The Curie–Weiss temperature is much rougher than an ordering temperature, and can have the wrong sign where couplings compete.", "A coupling's neighbours are the number of such pairs that an atom of its first site has, on average.", "An element's sites are numbered as they come in the structure.", "The remaining notes are on the crystal's structure and ground state.", "r²SCAN can give a metal moments that are too large, or that the real one lacks, and can choose the wrong order."], "structure": {"cell": {"a": 9.77, "b": 4.431, "c": 8.342, "beta": 125.5}, "sites": [["Ti", "4i", 0.0149, 0, 0.34], ["Ti", "4i", 0.3262, 0, 0.1148], ["Ti", "4i", 0.3236, 0, 0.7611], ["Mo", "4i", 0.3451, 0, 0.4505], ["Zn", "2a", 0, 0, 0]], "relaxed_in": "r²SCAN", "starting_structure": "a calculated one from the Alexandria database"}, "values": {"curie_temperature_K": 284, "mean_field_temperature_K": 427, "curie_weiss_temperature_K": 427, "model_keeps_the_order": true, "magnon_bandwidth_meV": 343, "spin_wave_stiffness_meV_Å2": 385, "exchange_stiffness_pJ_per_m": 3.5, "mean_spins_with_what_they_induce_μB": {"Ti1": 0.26, "Ti2": 1.43}, "chief_couplings": [{"pair": "Ti2–Ti2", "distance_Å": 2.74, "neighbours": 2, "J_meV": 29.0}, {"pair": "Ti2–Ti2", "distance_Å": 4.43, "neighbours": 2, "J_meV": 3.2}, {"pair": "Ti2–Ti2", "distance_Å": 4.77, "neighbours": 1, "J_meV": 11.6}, {"pair": "Ti2–Ti2", "distance_Å": 5.24, "neighbours": 1, "J_meV": 23.9}, {"pair": "Ti1–Ti2", "distance_Å": 2.8, "neighbours": 2, "J_meV": 9.2}, {"pair": "Ti1–Ti2", "distance_Å": 3.29, "neighbours": 1, "J_meV": -4.7}, {"pair": "Ti1–Ti2", "distance_Å": 4.45, "neighbours": 2, "J_meV": 3.9}, {"pair": "Ti1–Ti1", "distance_Å": 2.85, "neighbours": 1, "J_meV": 1.9}]}, "ground_state": {"method": "r²SCAN", "program": "dft", "energy_above_hull_meV_per_atom": 27, "magnetic_order": "ferromagnetic"}, "notes_on_the_results": {"notes": ["In this calculation it is a metal. The moment on Ti3 (0.17 μB) counts as induced, and not as a spin. Induced moments are by Hirshfeld's partitioning.", "All of one atom's couplings add up to: Ti1 +30.0, Ti2 +125 meV. The model fades them out between 12 and 24 Å, and each sum is of the faded ones, though the chief couplings are given whole.", "In the model this order is stable against every small turn, so no spiral, canting or other order lies lower.", "Pairs with the small moments of Ti1 carry 43% of the couplings. Such moments change their size as they turn, which the model leaves out, so the temperatures are rough. Couplings that oppose this order cancel 31% of those that favour it. The Monte Carlo's figure is sensitive to errors in that share.", "The magnons are from linear spin-wave theory without anisotropy. Their stiffness is the geometric mean of three principal values that run from 210 to 720 meV Å². The higher magnons would be broadened by the electrons' spin flips.", "The response is on a k-mesh of 648 points, with a smearing of 0.1 eV.", "A metal's distant couplings converge slowly. In our test on 142 metals of up to 16 atoms, by the force theorem, a k-mesh 1.5 times as fine, with the couplings faded out by 36 Å, changed the mean-field temperature by a median 1%. It changed those stiffnesses and magnon speeds that we would give as values by a median 3%, and one in ten by over 14%, and it reversed the order's stability against small turns in 9 of the metals."]}, "run_times": {"this_property": ["r²SCAN single point (9 atoms, 96 k-points, spin-polarised, light settings): 15 s on 4 vCPUs (AMD EPYC).", "r²SCAN single point with exchange couplings (9 atoms, 648 k-points, spin-polarised): 5.8 min on 16 vCPUs (Intel Xeon).", "UppASD, classical Heisenberg Monte Carlo temperature scan with the model's ground state and spin waves (4 spins and 3,152 couplings per cell, supercells of some thousands of spins): 4.3 min on 4 vCPUs (AMD EPYC).", "Together these used 1.8 vCPU-hours."]}}